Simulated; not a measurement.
{"series": "Mo in place of Co at the grain boundaries of CoSi2 (fluorite)", "what_changes": "the boundary", "about": "These values are gathered from the members' own records, and the series may have further members that aren't given here. A pair of members is compared in the methods that have both. The methods disagree on it if two put it in opposite orders, each by more than any stated margin, and it's otherwise too close to tell if one is within that margin. Signs are counted likewise. A percentage is null where the mean size is within the margin. Agreement between methods doesn't show that they're right.", "quantities": [{"quantity": "segregation energy, in eV: the guest's lowest form at the boundary less its lowest in the bulk, so negative where it's bound", "methods_and_checks": ["r²SCAN relaxations, from a learned potential's search, with the other methods as single points on those structures, scaled to their own lattices. They're at 0 K, with one guest in a small periodic cell. A guest is kept to its named sort of site, in the bulk too, though it may prefer another. In our tests on 6 cases in conducting compounds, twice the area moved the lowest segregation energy by 0.03 eV on average (3% of the mean size, and at most 0.05 eV), and the change in the work of separation by 0.02 eV on average (2% of the mean size, and at most 0.03 eV). Harder searches on other potentials found a form over 0.05 eV lower, in the bulk or at the boundary, in 1 of 20 random cases, and on the faces in 1 of 20. The wider cells were of NiAl, RuAl and TiN, the searches were in those, ZrN and TaN, and neither had a silicide or an antisite. Too few measurements could be compared to pass or fail our segregation energies in conducting compounds. Against the only one, a loosely measured free energy in NiAl, r²SCAN bound the guest too strongly, by 438% of the measured size."], "members": [{"member": "Σ11 (113)[1-10] symmetric tilt boundary", "r²SCAN": -1.75, "PBEsol": -1.57, "RPBE": -1.51}, {"member": "Σ5 (310)[001] symmetric tilt boundary", "note": "A form at the boundary that relaxed about 0.4 eV lower isn't counted, since in it the guest and another defect lie apart.", "r²SCAN": -2.14, "PBEsol": -2.06, "RPBE": -1.93}], "agreement": {"margin": 0.05, "all methods": {"on_each_member's_sign": {"agree": 2, "disagree": 0}, "on_each_pair's_order": {"agree": 1, "disagree": 0}}, "PBEsol against r²SCAN": {"on_each_member's_sign": {"agree": 2, "disagree": 0}, "on_each_pair's_order": {"agree": 1, "disagree": 0}, "mean_difference": 0.13, "mean_absolute_difference_as_percent_of_the_mean_size": 6.7, "mean_absolute_difference_in_changes_between_members_as_percent_of_their_mean_size": 25.6}, "RPBE against r²SCAN": {"on_each_member's_sign": {"agree": 2, "disagree": 0}, "on_each_pair's_order": {"agree": 1, "disagree": 0}, "mean_difference": 0.225, "mean_absolute_difference_as_percent_of_the_mean_size": 11.6, "mean_absolute_difference_in_changes_between_members_as_percent_of_their_mean_size": 7.7}}}, {"quantity": "change in the ideal work of separation, in eV for each guest, when the boundary is parted into two free faces, with the guest in its lowest form on or just under either face", "methods_and_checks": ["r²SCAN relaxations, from a learned potential's search, with the other methods as single points on those structures, scaled to their own lattices. They're at 0 K, with one guest in a small periodic cell. A guest is kept to its named sort of site, in the bulk too, though it may prefer another. In our tests on 6 cases in conducting compounds, twice the area moved the lowest segregation energy by 0.03 eV on average (3% of the mean size, and at most 0.05 eV), and the change in the work of separation by 0.02 eV on average (2% of the mean size, and at most 0.03 eV). Harder searches on other potentials found a form over 0.05 eV lower, in the bulk or at the boundary, in 1 of 20 random cases, and on the faces in 1 of 20. The wider cells were of NiAl, RuAl and TiN, the searches were in those, ZrN and TaN, and neither had a silicide or an antisite. Too few measurements could be compared to pass or fail our changes to cohesion in conducting compounds. r²SCAN had the right sign for 0 of 2 guests that mechanical tests find to strengthen NiAl's boundaries, or for 2 of 2 with the guest left where the cut finds it. No other compound was checked."], "members": [{"member": "Σ11 (113)[1-10] symmetric tilt boundary", "note": "Relaxed again without the guest, the host of the form that the cut leaves ends in another form, 0.08 eV below the clean parted cell in r²SCAN. The guest's energies there count from that host. If it takes that form only once the guest has gone, they're too high by as much. In r²SCAN, on the faces, the cell without the guest is magnetic, which may be an artefact. So its faces are metastable, and the value of a guest that disturbs them is unsure by up to about 0.6 eV.", "r²SCAN": -0.37, "PBEsol": -0.38, "RPBE": -0.29}, {"member": "Σ5 (310)[001] symmetric tilt boundary", "note": "A form at the boundary that relaxed about 0.4 eV lower isn't counted, since in it the guest and another defect lie apart. In r²SCAN and RPBE, on the faces, the cell without the guest is magnetic, which may be an artefact. So its faces are metastable, and the value of a guest that disturbs them is unsure by up to about 0.6 eV. ", "r²SCAN": -0.36, "PBEsol": -0.55, "RPBE": -0.34}], "agreement": {"margin": 0.05, "all methods": {"on_each_member's_sign": {"agree": 2, "disagree": 0}, "on_each_pair's_order": {"agree": 0, "disagree": 0, "too_close_to_tell": 1}}, "PBEsol against r²SCAN": {"on_each_member's_sign": {"agree": 2, "disagree": 0}, "on_each_pair's_order": {"agree": 0, "disagree": 0, "too_close_to_tell": 1}, "mean_difference": -0.1, "mean_absolute_difference_as_percent_of_the_mean_size": 27.4, "mean_absolute_difference_in_changes_between_members_as_percent_of_their_mean_size": null}, "RPBE against r²SCAN": {"on_each_member's_sign": {"agree": 2, "disagree": 0}, "on_each_pair's_order": {"agree": 0, "disagree": 0, "too_close_to_tell": 1}, "mean_difference": 0.05, "mean_absolute_difference_as_percent_of_the_mean_size": 13.7, "mean_absolute_difference_in_changes_between_members_as_percent_of_their_mean_size": null}}}]}